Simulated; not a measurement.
{"formula": "La3RhTe2", "space_group": "I4/mmm", "property": "optical response and colour of a metal", "method": {"name": "r²SCAN+rVV10", "program": "dft", "known_error": "In our tests on 21 metals, its reflectance near 633 nm missed the measured one by 4 percentage points in the median, but by 19 to 28 in copper, TiN and AuAl₂, and in an earlier test by 38 in VN."}, "notes": ["The spectrum is that of independent particles, without local fields or spin–orbit coupling. The free electrons' damping isn't calculated, but taken as 0.1 eV. The transitions between bands are smeared by 0.1 eV, and their lifetimes, which would smooth peaks and dips, are left out.", "A reflectance is a flat surface's at normal incidence, and the colour is that of its mirror reflection in daylight. They and ε are means over polarisations. The film is free-standing and has that mean ε, and the sunlight is AM1.5G. The sphere is far smaller than the wavelength, and a value for a range is a mean over photon energy.", "r²SCAN+rVV10 misplaces the f levels of La, so the transitions from or to them are unreliable.", "The lowest plasmon is taken as the first energy at which ε₁ rises through zero with an ε₂ under 2, or under 5 if that zero is sharp. The strongest peak of energy loss can lie far higher."], "structure": {"cell": {"a": 4.524, "c": 18.672}, "sites": [["La", "2a", 0, 0, 0], ["La", "4e", 0, 0, 0.3579], ["Rh", "2b", 0, 0, 0.5], ["Te", "4e", 0, 0, 0.1747]], "relaxed_in": "r²SCAN+rVV10", "starting_structure": "a calculated one from the Alexandria database"}, "values": {"unscreened_plasma_energy_of_free_electrons_eV": 2.9, "least_unscreened_plasma_energy_over_polarisations_eV": 1.45, "polarisation_of_plasmon_and_onset": "across c", "lowest_plasmon_eV": 1.26, "interband_onset_eV": null, "width_of_clear_window_above_plasmon_eV": 0.0, "reflectance_percent": {"450 nm": 32, "550 nm": 28, "633 nm": 27, "650 nm": 27}, "permittivity_at_633_nm": {"ε1": 7.7, "ε2": 4.5}, "interband_ε2": {"0.5 eV": 18, "0.75 eV": 9.7, "1 eV": 6.1, "1.25 eV": 1.7, "1.5 eV": 3.1, "2 eV": 4.2, "3 eV": 9.4, "5 eV": 11}, "colour_CIELAB": {"L*": 60, "a*": 2, "b*": -6, "C*": 6}, "sunlight_absorbed_by_an_opaque_piece_percent": 66, "daylight_through_a_10_nm_film_percent": 57, "width_of_hyperbolic_range_eV": 0.0, "absorption_of_a_small_sphere_in_water_um2_per_um3": {"400 to 700 nm": 7.4, "700 to 1350 nm": 10}, "mean_interband_ε2_from_800_to_2500_nm": 6.6}, "ground_state": {"method": "r²SCAN+rVV10", "program": "dft", "energy_above_hull_meV_per_atom": 61, "magnetic_order": "none"}, "notes_on_the_results": {"notes": ["The free electrons' plasma energy is 2.90 eV (3.4 across c and 1.5 along c). The plasmon is given for light polarised across c, where the crystal conducts best. With the transitions between bands, the lowest plasmon lies at 1.26 eV, where that polarisation's ε₁ rises through zero and ε₂, with the free electrons' part, is 2.5. With such a loss a zero counts only if its width is under a fifth of its energy, and this one's width is 0.15 eV, which depends on the assumed damping. By axis, the lowest plasmons are: 1.26 eV across c and none under 8 eV (a zero at 0.23 eV is too damped) along c.", "Up to 8 eV, the mean ε₂ of the transitions between bands has local peaks of 20 at 0.4 eV and 14 at 4.0 eV. For light polarised across c, the ε₂ of the transitions between bands is already over 1 at 0.3 eV, the lowest energy that is looked at, so no onset is given. It is over 1 at the plasmon, so no clear window, in which it would stay under 1, opens there.", "At 633 nm, depending on the polarisation, it reflects 23% across c and 33% along c, a contrast of 10 points.", "Between 0.5 and 5 eV, a small sphere of it in water absorbs with its most prominent peak at 1.19 eV, where its cross-section for each volume is 24 μm² per μm³ and ε is −2.4 + 3.2i for the polarisation that absorbs most. By 5 eV that cross-section has risen further, to 42. The sphere's plasmon needs ε₁ near −3.5 and a small ε₂.", "From 0.3 eV, the lowest energy that is looked at, to 1.25 eV, ε₁ is negative for one polarisation and positive for another, and that is the widest of several such stretches. But to count as hyperbolic it has to be larger in size than ε₂ in both, and no such range is 0.05 eV wide. Within that stretch it comes nearest at 1.12 eV, where ε is −4.4 + 4.9i across c and 5.2 + 2.4i along c."]}, "run_times": {"this_property": ["r²SCAN+rVV10 single point with independent-particle optics (6 atoms, 400 k-points, 200-point k-mesh for the optics, 135 bands, k·p interpolation between the k-points): 78 s on 4 vCPUs (AMD EPYC)."]}}